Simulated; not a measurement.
{"formula": "K2ZnGe2O6", "space_group": "C222_1", "property": "Raman spectrum", "method": {"name": "harmonic modes at Γ, from force constants, Born charges and Raman tensors by perturbation theory in r²SCAN, with Placzek's formula for a powder's areas at 532 nm and 300 K, off resonance", "program": "The DFT code, with our own scripts for the modes, their symmetries and their areas", "known_error": "In our tests on 40 insulators, half of 110 measured Raman lines were met within 1.4%, and nine in ten within 7%; the line of largest area was the one that is measured strongest in 8 of 10 crystals (whose spectra we took from memory), and no efficiency was set against a measured one."}, "notes": ["Strongest means of largest area. Widths aren't calculated, and a narrow line may stand taller.", "Only a few kinds of bond are examined in naming a mode's motion, so it may also stretch others.", "Stability away from Γ wasn't calculated.", "The remaining notes are on the crystal's structure and ground state.", "The gap in r²SCAN is typically 20 to 30% too narrow, by our tests."], "caution": "Some of these results are doubtful; see the notes after them.", "values": {"lines_allowed_by_symmetry": 63, "strongest_line_cm-1": 813, "strongest_line_percent_of_area": 29, "strongest_line_efficiency_1e-9_per_cm_per_sr": 71, "total_efficiency_1e-9_per_cm_per_sr": 250, "lines": [{"frequency_cm-1": 29, "symmetry": "B1", "area_percent_of_strongest": null, "kinetic_energy_and_motion": "O 37%, Ge 30%, K 19%"}, {"frequency_cm-1": 57, "symmetry": "A", "area_percent_of_strongest": 2, "kinetic_energy_and_motion": "Ge 35%, O 33%, Zn 22%"}, {"frequency_cm-1": 59, "symmetry": "B1", "area_percent_of_strongest": 6, "kinetic_energy_and_motion": "K 61%, O 27%"}, {"frequency_cm-1": 73, "symmetry": "B3", "area_percent_of_strongest": 5, "kinetic_energy_and_motion": "K 55%, O 24%"}, {"frequency_cm-1": 86, "symmetry": "B2", "area_percent_of_strongest": "<1", "kinetic_energy_and_motion": "K 80%"}, {"frequency_cm-1": 88, "symmetry": "B3", "area_percent_of_strongest": "<1", "kinetic_energy_and_motion": "K 82%"}, {"frequency_cm-1": 88, "symmetry": "A", "area_percent_of_strongest": 6, "kinetic_energy_and_motion": "K 94%"}, {"frequency_cm-1": 95, "symmetry": "B2", "area_percent_of_strongest": "<1", "kinetic_energy_and_motion": "O 45%, Ge 29%, K 24%"}, {"frequency_cm-1": 95, "symmetry": "B1", "area_percent_of_strongest": "<1", "kinetic_energy_and_motion": "O 52%, K 36%"}, {"frequency_cm-1": 103, "symmetry": "A", "area_percent_of_strongest": 1, "kinetic_energy_and_motion": "K 71%"}, {"frequency_cm-1": 107, "symmetry": "B1", "area_percent_of_strongest": 1, "kinetic_energy_and_motion": "Ge 28%, K 28%, O 23%"}, {"frequency_cm-1": 110, "symmetry": "B1", "area_percent_of_strongest": "<1", "kinetic_energy_and_motion": "K 39%, Ge 24%, O 20%"}, {"frequency_cm-1": 111, "symmetry": "B3", "area_percent_of_strongest": 2, "kinetic_energy_and_motion": "Zn 44%, O 34%"}, {"frequency_cm-1": 116, "symmetry": "B3", "area_percent_of_strongest": "<1", "kinetic_energy_and_motion": "K 43%, Zn 24%, O 21%"}, {"frequency_cm-1": 122, "symmetry": "B2", "area_percent_of_strongest": 1, "kinetic_energy_and_motion": "K 66%, O 27%"}, {"frequency_cm-1": 132, "symmetry": "A", "area_percent_of_strongest": 2, "kinetic_energy_and_motion": "K 55%, Ge 26%, O 19%"}, {"frequency_cm-1": 135, "symmetry": "B1", "area_percent_of_strongest": "<1", "kinetic_energy_and_motion": "K 39%, Zn 29%, O 26%"}, {"frequency_cm-1": 147, "symmetry": "B2", "area_percent_of_strongest": "<1", "kinetic_energy_and_motion": "K 38%, Zn 28%, O 22%"}, {"frequency_cm-1": 156, "symmetry": "A", "area_percent_of_strongest": 5, "kinetic_energy_and_motion": "K 60%, O 19%, Ge 15%"}, {"frequency_cm-1": 156, "symmetry": "B3", "area_percent_of_strongest": 1, "kinetic_energy_and_motion": "K 74%"}, {"frequency_cm-1": 163, "symmetry": "B2", "area_percent_of_strongest": "<1", "kinetic_energy_and_motion": "K 65%, O 17%"}, {"frequency_cm-1": 165, "symmetry": "B1", "area_percent_of_strongest": 1, "kinetic_energy_and_motion": "K 34%, Zn 24%, Ge 23%"}, {"frequency_cm-1": 169, "symmetry": "A", "area_percent_of_strongest": 1, "kinetic_energy_and_motion": "O 52%, Zn 30%"}, {"frequency_cm-1": 177, "symmetry": "B3", "area_percent_of_strongest": 2, "kinetic_energy_and_motion": "O 49%, Zn 23%, Ge 18%"}, {"frequency_cm-1": 178, "symmetry": "B2", "area_percent_of_strongest": 2, "kinetic_energy_and_motion": "O 70%, Ge 26%"}, {"frequency_cm-1": 191, "symmetry": "B1", "area_percent_of_strongest": 3, "kinetic_energy_and_motion": "O 51%, Zn 22%, K 16%"}, {"frequency_cm-1": 213, "symmetry": "B3", "area_percent_of_strongest": "<1", "kinetic_energy_and_motion": "O 55%, Zn 28%"}, {"frequency_cm-1": 219, "symmetry": "A", "area_percent_of_strongest": 3, "kinetic_energy_and_motion": "O 85%"}, {"frequency_cm-1": 225, "symmetry": "B3", "area_percent_of_strongest": "<1", "kinetic_energy_and_motion": "Ge 50%, O 42%"}, {"frequency_cm-1": 227, "symmetry": "B1", "area_percent_of_strongest": "<1", "kinetic_energy_and_motion": "O 69%, Zn 18%"}, {"frequency_cm-1": 244, "symmetry": "B3", "area_percent_of_strongest": 1, "kinetic_energy_and_motion": "O 53%, Ge 40%"}, {"frequency_cm-1": 257, "symmetry": "B2", "area_percent_of_strongest": "<1", "kinetic_energy_and_motion": "O 44%, Ge 27%, Zn 27%"}, {"frequency_cm-1": 273, "symmetry": "B2", "area_percent_of_strongest": "<1", "kinetic_energy_and_motion": "O 54%, Ge 45%"}, {"frequency_cm-1": 276, "symmetry": "A", "area_percent_of_strongest": 2, "kinetic_energy_and_motion": "O 38%, Ge 37%, Zn 23%"}, {"frequency_cm-1": 281, "symmetry": "B1", "area_percent_of_strongest": 1, "kinetic_energy_and_motion": "O 63%, Ge 32%"}, {"frequency_cm-1": 310, "symmetry": "B3", "area_percent_of_strongest": "<1", "kinetic_energy_and_motion": "O 77%, Ge 18%"}, {"frequency_cm-1": 319, "symmetry": "B1", "area_percent_of_strongest": 2, "kinetic_energy_and_motion": "O 78%, Ge 21%"}, {"frequency_cm-1": 320, "symmetry": "A", "area_percent_of_strongest": 19, "kinetic_energy_and_motion": "O 50%, Ge 49%"}, {"frequency_cm-1": 322, "symmetry": "B2", "area_percent_of_strongest": 2, "kinetic_energy_and_motion": "O 79%, Ge 19%"}, {"frequency_cm-1": 397, "symmetry": "B3", "area_percent_of_strongest": "<1", "kinetic_energy_and_motion": "O 79%"}, {"frequency_cm-1": 406, "symmetry": "B1", "area_percent_of_strongest": 2, "kinetic_energy_and_motion": "O 75%"}, {"frequency_cm-1": 416, "symmetry": "B1", "area_percent_of_strongest": "<1", "kinetic_energy_and_motion": "O 77%, Zn 16%"}, {"frequency_cm-1": 436, "symmetry": "A", "area_percent_of_strongest": 2, "kinetic_energy_and_motion": "O 84%"}, {"frequency_cm-1": 443, "symmetry": "B2", "area_percent_of_strongest": "<1", "kinetic_energy_and_motion": "O 85%"}, {"frequency_cm-1": 448, "symmetry": "B2", "area_percent_of_strongest": 3, "kinetic_energy_and_motion": "O 91%"}, {"frequency_cm-1": 463, "symmetry": "A", "area_percent_of_strongest": 79, "kinetic_energy_and_motion": "O 91%"}, {"frequency_cm-1": 486, "symmetry": "B3", "area_percent_of_strongest": "<1", "kinetic_energy_and_motion": "O 79%"}, {"frequency_cm-1": 540, "symmetry": "B2", "area_percent_of_strongest": 2, "kinetic_energy_and_motion": "O 73%, Ge 27%"}, {"frequency_cm-1": 546, "symmetry": "A", "area_percent_of_strongest": 23, "kinetic_energy_and_motion": "O 68%, Ge 32%"}, {"frequency_cm-1": 567, "symmetry": "A", "area_percent_of_strongest": 37, "kinetic_energy_and_motion": "O 79%, Ge 21%; stretches Ge–O"}, {"frequency_cm-1": 569, "symmetry": "B3", "area_percent_of_strongest": "<1", "kinetic_energy_and_motion": "O 77%, Ge 22%; stretches Ge–O"}, {"frequency_cm-1": 698, "symmetry": "B1", "area_percent_of_strongest": "<1", "kinetic_energy_and_motion": "O 90%; stretches Ge–O"}, {"frequency_cm-1": 756, "symmetry": "B1", "area_percent_of_strongest": 11, "kinetic_energy_and_motion": "O 87%; stretches Ge–O"}, {"frequency_cm-1": 759, "symmetry": "B2", "area_percent_of_strongest": 1, "kinetic_energy_and_motion": "O 85%; stretches Ge–O"}, {"frequency_cm-1": 762, "symmetry": "B3", "area_percent_of_strongest": "<1", "kinetic_energy_and_motion": "O 87%; stretches Ge–O"}, {"frequency_cm-1": 766, "symmetry": "A", "area_percent_of_strongest": 4, "kinetic_energy_and_motion": "O 80%, Ge 20%; stretches Ge–O"}, {"frequency_cm-1": 774, "symmetry": "B2", "area_percent_of_strongest": "<1", "kinetic_energy_and_motion": "O 82%, Ge 18%; stretches Ge–O"}, {"frequency_cm-1": 776, "symmetry": "B1", "area_percent_of_strongest": "<1", "kinetic_energy_and_motion": "O 83%, Ge 17%; stretches Ge–O"}, {"frequency_cm-1": 777, "symmetry": "B3", "area_percent_of_strongest": 3, "kinetic_energy_and_motion": "O 83%, Ge 17%; stretches Ge–O"}, {"frequency_cm-1": 805, "symmetry": "B2", "area_percent_of_strongest": "<1", "kinetic_energy_and_motion": "O 94%; stretches Ge–O"}, {"frequency_cm-1": 813, "symmetry": "A", "area_percent_of_strongest": 100, "kinetic_energy_and_motion": "O 91%; stretches Ge–O"}, {"frequency_cm-1": 843, "symmetry": "B1", "area_percent_of_strongest": "<1", "kinetic_energy_and_motion": "O 96%; stretches Ge–O"}, {"frequency_cm-1": 860, "symmetry": "B3", "area_percent_of_strongest": "<1", "kinetic_energy_and_motion": "O 93%; stretches Ge–O"}], "optical_modes_by_where_symmetry_allows_them": {"Raman": "15A", "Raman and infrared": "17B1 + 15B2 + 16B3"}, "mean_electronic_permittivity": 2.81}, "structure": {"cell": {"a": 6.376, "b": 9.806, "c": 10.825}, "sites": [["K", "8c", 0.111, 0.1739, 0.0764], ["Zn", "4b", 0, 0.7989, 0.25], ["Ge", "8c", 0.1596, 0.4907, 0.8606], ["O", "4a", 0.5057, 0, 0], ["O", "4b", 0, 0.426, 0.25], ["O", "8c", 0.1199, 0.0918, 0.6178], ["O", "8c", 0.2121, 0.3232, 0.8224]], "relaxed_in": "r²SCAN", "starting_structure": "a calculated one from the Materials Project"}, "ground_state": {"method": "r²SCAN", "program": "dft", "energy_above_hull_meV_per_atom": 0, "magnetic_order": "none"}, "notes_on_the_results": {"notes": ["Its lines under 50 cm⁻¹ aren't counted among the strongest, in the shares or in the efficiencies. They lie close to the laser's own line, and their areas go nearly as the inverse square of an unsure frequency. As calculated, and in percent of the strongest line above 50 cm⁻¹, the area is 3 at 29 cm⁻¹.", "The line at 463 cm⁻¹ is 79% as strong as the strongest, so the calculation's error could make them change places.", "In the vibration at 813 cm⁻¹, with the largest move of an atom taken as 0.1 Å, the first-order changes of length include −0.01 to +0.11 Å for Ge–O (1.73 to 1.80 Å long, and changing most at 1.73), −0.07 to −0.06 Å for Zn–O (1.94 to 1.97 Å long) and −0.05 to +0.02 Å for K–O (2.69 to 3.19 Å long, and changing most at 2.69).", "For the three strongest lines above 50 cm⁻¹, the sites with at least 15% of the kinetic energy are: O4 (50%) and O3 (41%) in the A line at 813 cm⁻¹; O3 (50%) and O4 (26%) in the A line at 463 cm⁻¹; O1 (74%) and Ge (21%) in the A line at 567 cm⁻¹. An element's sites are numbered in the structure's order.", "Polar modes are given at their transverse frequencies, with only the Raman area that is scattered within about 15 cm⁻¹ of those. Their longitudinal and oblique waves scatter at other frequencies, up to 870 cm⁻¹, and are left out of the lines, the total and the shares."]}, "run_times": {"this_property": ["r²SCAN DFPT Γ-point phonons, permittivity and Born charges with their ground state (22 atoms, 32 k-points, further k-points of its own for the field's response): 3.9 min on 4 vCPUs (Intel Xeon 6975P-C).", "r²SCAN DFPT Raman tensors and χ⁽²⁾ with their ground state (22 atoms, 18 k-points, 75-point k-mesh for the density and further k-points of its own for the field's response): 2.4 min on 16 vCPUs (AMD EPYC).", "Together these used 54 vCPU-minutes."]}}